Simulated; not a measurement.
{"formula": "LaScTcO6", "space_group": "C2", "property": "magnetic ground state among collinear orders", "method": {"name": "r²SCAN", "program": "dft", "known_error": "On insulators without a U in our tests, it told rightly whether a magnet has a net moment or is an antiferromagnet in 124 of 135, missed measured ordered moments by 0.4 μB on average, and gave an order to 9 of 22 that really have none. Its competing phases and elements may have used any of our builds. Put on one zero, their energies agreed within 0.13 meV per atom in nine of ten, but about one magnetic run in fifty ended in another state."}, "notes": ["The moments are spins alone, and a site's is that within a sphere whose radius is about 0.4 of its atom's shortest bond. That holds only a third to three quarters of a 4d or 5d ion's spin.", "A label such as O2 counts that element's sites, in the structure's order."], "caution": "Some of these results are doubtful; see the notes after them.", "structure": {"cell": {"a": 11.208, "b": 8.887, "c": 5.362, "beta": 115.71}, "sites": [["La", "2a", 0, 0, 0], ["La", "2b", 0, 0.3614, 0.5], ["Sc", "4c", 0.2341, 0.5888, 0.1779], ["Tc", "4c", 0.2341, 0.7577, 0.68], ["O", "4c", 0.1356, 0.2099, 0.922], ["O", "4c", 0.1365, 0.7616, 0.3138], ["O", "4c", 0.1403, 0.1324, 0.4087], ["O", "4c", 0.1421, 0.5926, 0.7521], ["O", "4c", 0.1436, 0.4163, 0.2781], ["O", "4c", 0.1489, 0.8977, 0.8068]], "relaxed_in": "r²SCAN", "starting_structure": "a calculated one from the Alexandria database"}, "values": {"magnetic_order": "ferromagnetic", "kind_of_order_is_decided_in_this_method": true, "net_moment_μB_per_formula_unit": 1.0, "magnetisation_T": 0.097, "site_moments_μB": {"Tc": 0.48, "O2": -0.03, "O4": 0.07, "O3": 0.04, "O6": 0.05, "O5": 0.04}, "list_of_orders_from_another_structure_or_filling": [{"order": "parallel spins (0.6 μB on Tc)", "energy_meV_per_magnetic_atom": 0}, {"order": "spins opposed in none of the Tc–Tc pairs at 5.13 Å and 1/3 at 5.28 Å", "energy_meV_per_magnetic_atom": 9.4}, {"order": "spins opposed in all of the Tc–Tc pairs at 5.13 Å and none at 5.28 Å", "energy_meV_per_magnetic_atom": 12.1}, {"order": "spins opposed in half of the Tc–Tc pairs at 5.13 Å and 2/3 at 5.28 Å", "energy_meV_per_magnetic_atom": 18.5}]}, "ground_state": {"method": "r²SCAN", "program": "dft", "energy_above_hull_meV_per_atom": 68}, "notes_on_the_results": {"notes": ["By their coarse meshes of k-points, the list's energies can be several meV off.", "The runs in the list of orders had another structure, spin state or filling of the orbitals than the ground state, so their energies don't measure the coupling of its spins.", "The crystal's relaxation began in space group P312 with 9 atoms in the primitive cell, and didn't keep that symmetry.", "This is the lowest state found from nine collinear starts. The list's distances and energies, per Tc, are from rougher runs with fewer k-points, on the structure to which parallel spins first relaxed. With the two compared states relaxed and with the full k-points, the best other state (spins opposed in half of the pairs at 5.13 Å and 2/3 at 5.28 Å) lies 3.5 meV per Tc higher. The best other state turns over less often than the simplest orders do, as with two layers up and two down, or unevenly, as with one spin in four. Against parallel spins, the lowest of the simplest lies at +12.1 meV per Tc in the rougher runs. The list leaves out further states, from +25 up. In the list, the states at 0 and +9.4 are metals.", "Parallel spins gain 211 meV per Tc on leaving the crystal's symmetry, under which the electrons share a degenerate level's orbitals equally. That comes from filling some of those orbitals rather than others, together with the distortion, and mostly from the filling if the atoms hardly move.", "Without a U, the gap in r²SCAN of a compound with moments on an open d shell can be several times too narrow."]}}